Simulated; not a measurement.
{"formula": "CsLaCdO3", "space_group": "P2_1/m", "property": "orbital make-up of the electronic states", "method": {"name": "r²SCAN, with Löwdin's projections of the states", "program": "our DFT code", "known_error": "In our tests on 61 crystals, our DFT code and VASP agreed within 0.05 eV on a centre and 1 point on a share nine times in ten, but another choice of orbitals often changes a share by 10 to 60% of itself, and typically moves a centre by 0.1 eV, or by 0.3 for an early metal's d and 0.7 for a metal's p."}, "notes": ["Our DFT code projects the states on free atoms' orbitals, made orthogonal by Löwdin's method, and our own script averages over energy, so counts and shares are approximate.", "A shell's centre is the mean energy of the middle 80% of its filled states, over all its element's atoms, and its marks are the means around their 10% and 90% points. Its count includes its share of the bonds, so a formally empty shell has one too.", "What a shell has below the lowest energy that is counted, as in the 2s bands of N, O and F, is left out, so its count can be short.", "In our tests against measurement (in arXiv:1505.05245 and arXiv:2007.11150), r²SCAN put the d states of Zn and Cd 1.6 to 3.2 eV too high.", "Energies are from the valence-band top, and states are counted down to −12 eV, or −17 for Cs 5p and Cd 4d. A shell may have gaps between its marks, so its centre is a mean and needn't be a level. Weight in a distant band can pull a mark far out, and the centre too.", "The shares of the highest filled and the lowest empty state are means over any states that are degenerate with them. Those within 0.3 eV can differ, since a flatter band nearby can outweigh that state.", "The empty d shell of Cs isn't projected on, so the other atoms' shares take in part of that weight.", "The d shell of La is wide enough to take in part of the neighbours' states, so its weight in the filled states can be too high.", "The f shell of La is empty in the free atom, so its count is mixed in from other states, and its weight in the filled states depends much on the projection.", "These states are calculated without spin–orbit coupling, which would split Cs 5p.", "The remaining notes are on the crystal's structure and ground state.", "The gap in r²SCAN is typically 20 to 30% too narrow, by our tests."], "caution": "Some of these results are doubtful; see the notes after them.", "structure": {"cell": {"a": 7.291, "b": 3.823, "c": 9.937, "beta": 107.53}, "sites": [["Cs", "2e", 0.157, 0.25, 0.1967], ["La", "2e", 0.3668, 0.25, 0.8444], ["Cd", "2e", 0.8268, 0.25, 0.4456], ["O", "2e", 0.0462, 0.25, 0.6419], ["O", "2e", 0.5673, 0.25, 0.2856], ["O", "2e", 0.6774, 0.25, 0.0115]], "relaxed_in": "r²SCAN", "starting_structure": "a calculated one from the Alexandria database"}, "values": {"filled_shells": {"Cs 5p": {"electrons_per_atom": 5.9, "centre_eV": -7.45, "lower_mark_eV": -8.0, "upper_mark_eV": -6.8}, "La 5d": {"electrons_per_atom": 1.2, "centre_eV": -1.48, "lower_mark_eV": -3.6, "upper_mark_eV": -0.5}, "La 4f": {"electrons_per_atom": 0.2, "centre_eV": -0.56, "lower_mark_eV": -1.8, "upper_mark_eV": -0.1}, "Cd 4d": {"electrons_per_atom": 9.9, "centre_eV": -6.82, "lower_mark_eV": -7.2, "upper_mark_eV": -6.0}, "O 2p": {"electrons_per_atom": 5.0, "centre_eV": -1.03, "lower_mark_eV": -2.8, "upper_mark_eV": -0.2}}, "shares_within_0.3_eV_of_the_valence_band_top_percent": {"O 2p": 87, "Cd 4d": 3, "La 4f": 3, "La 5d": 1, "the rest": 6}, "shares_within_0.3_eV_of_the_conduction_band_bottom_percent": {"O 2p": 23, "Cd 4d": 3, "La 4f": 1, "La 5d": 1, "the rest": 72}, "shares_of_the_highest_filled_state_percent": {"O 2p": 84, "Cd 4d": 7, "La 4f": 1, "the rest": 8}, "shares_of_the_lowest_empty_state_percent": {"O 2p": 20, "Cd 4d": 3, "La 4f": 1, "the rest": 75}}, "ground_state": {"method": "r²SCAN", "program": "our DFT code", "energy_above_hull_meV_per_atom": 76, "magnetic_order": "none"}, "notes_on_the_results": {"notes": ["The highest energy at which Cs 5p holds most of the states is −7.25 eV, with no empty range between that and the next filled states.", "The rest of the states lies in shells that aren't named, such as most elements' outer s, or in no orbital, as between the atoms. At the conduction-band bottom it is so large that the named shells are a poor description. Most metals' empty p shells aren't projected on, so their neighbours' counts and shares take in part of that weight."]}, "run_times": {"this_property": ["Our DFT code, r²SCAN single point with density of states (12 atoms, 84 k-points, 720-point k-mesh for the density of states): 42 s on 16 vCPUs (Intel Xeon)."]}}